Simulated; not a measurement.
{"formula": "Fe5Co6Al", "space_group": "Immm", "property": "magnetic ground state among collinear orders", "method": {"name": "r²SCAN", "program": "dft", "known_error": "On metals of V to Ni other than oxides and halides in our tests, it told rightly whether a magnet has a net moment or is an antiferromagnet in 82 of 96, made strong magnets' net moments 14% too large on average, and gave moments to 13 of 22 that have no magnetic order. Its competing phases and elements may have used one too. Put on one zero, their energies agreed within 0.13 meV per atom in nine of ten, but about one magnetic run in fifty ended in another state."}, "notes": ["The moments are spins alone, and a site's is that within a sphere whose radius is about 0.4 of its atom's shortest bond.", "A label such as Fe1 counts that element's sites, in the structure's order.", "The polarisation is averaged over about 0.1 eV.", "Moments that are too large can reverse the polarisation's sign, as they do in iron.", "r²SCAN puts the magnetic metals Cr, Fe and Co too low in energy beside many of their compounds, so one that has been made can seem unstable, most of all where that element is among its competing phases.", "In our tests r²SCAN made most magnetic metals' net moments too large, a few by over half. A weak moment can be several times too large, and even a large one may not be real."], "caution": "Some of these results are doubtful; see the notes after them.", "values": {"magnetic_order": "ferromagnetic", "kind_of_order_is_decided_in_this_method": true, "net_moment_μB_per_formula_unit": 24.81, "magnetisation_T": 2.1, "site_moments_μB": {"Fe1": 3.06, "Fe2": 3.06, "Fe3": 3.1, "Co1": 1.74, "Co2": 1.84, "Al": -0.09}, "spin_polarisation_at_fermi_level_percent": 47, "list_of_orders": [{"order": "parallel spins", "energy_meV_per_magnetic_atom": 0}, {"order": "parallel spins on Fe2, Fe3, Co1 and Co2 with Fe1 opposed", "energy_meV_per_magnetic_atom": 162}, {"order": "spins opposed in none of the Co1–Fe1 pairs at 2.44 Å, none of the Co1–Fe3 pairs at 2.44 Å, all of the Co2–Fe2 pairs at 2.45 Å and 1/3 of the Co2–Fe3 pairs at 2.45 Å", "energy_meV_per_magnetic_atom": 204}, {"order": "spins opposed in all of the Co1–Fe1 pairs at 2.44 Å, none of the Co1–Fe3 pairs at 2.44 Å, all of the Co2–Fe2 pairs at 2.45 Å and 1/3 of the Co2–Fe3 pairs at 2.45 Å", "energy_meV_per_magnetic_atom": 361}]}, "structure": {"cell": {"a": 4.015, "b": 5.678, "c": 12.056}, "sites": [["Fe", "2a", 0, 0, 0], ["Fe", "4i", 0, 0, 0.3353], ["Fe", "4j", 0.5, 0, 0.1671], ["Co", "4h", 0, 0.2561, 0.5], ["Co", "8l", 0, 0.2468, 0.169], ["Al", "2d", 0.5, 0, 0.5]], "relaxed_in": "r²SCAN", "starting_structure": "a calculated one from the Alexandria database"}, "ground_state": {"method": "r²SCAN", "program": "dft", "energy_above_hull_meV_per_atom": 1}, "notes_on_the_results": {"notes": ["By their coarse meshes of k-points, the list's energies can be several meV off.", "This is the lowest state found from 34 collinear starts. The list's distances and energies, per Fe or Co atom, are from rougher runs with fewer k-points, on the structure relaxed from parallel spins. With the two compared states relaxed and with the full k-points, the best other state lies 194 meV per Fe or Co atom higher. The list leaves out further states, from +243 up."]}}